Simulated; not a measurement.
{"material": "amorphous SiO₂/largely crystalline HfO₂ with an oxide layer of 50% Ba and 50% La", "family": "dipole layers between amorphous silica and largely crystalline hafnia", "design": {"dopant": "Ba", "codopant": "La", "share": 50}, "added_cations_1e14_per_cm2": {"Ba": 3.63, "La": 3.63}, "method": "Learned potentials made this structure. NEP89 quenched the two films, and PET-MAD relaxed them, and then, with every mass set to 25 u, melted the middle of the stack at 5000 K, held it at 3200 K for 4.5 ps, cooled it to 1400 K in 9 ps and then to 100 K, and relaxed it. r²SCAN at 500 eV (PAW, Γ point, dipole correction) then relaxed it for up to 12 steps, towards 0.12 eV/Å. Atoms tagged 0 stayed where the potentials put them, and those tagged 2 moved as one body. The undoped stacks' and crystalline oxides' values were calculated beforehand in the DFT code, with the same PAW files. A threshold shift is the vacuum step of a blank, which is the same stack with a layer of HfO₂, less this stack's.", "check_against_measurements": "This method missed its check: for six elements, differences between mean shifts were 0.32 V off, where 0.25 was allowed and predicting no change gives 0.44. That supports a large change's direction, and not its size. The other quantities are unchecked. No measured shift was compared for Ba.", "limits": "There is no silicon channel, gate metal or fixed charge, and the layer was put at the interface by hand. The potentials have no explicit long-range electrostatics. PET-MAD's energies favour large dipoles more than r²SCAN's do, so it probably exaggerates differences between layers. The slab's free faces can set its gap. The melt's height is fixed by an assumed volume for each oxide, which the added thickness mostly repeats.", "note": "This is one small glass. Its step scatters from glass to glass by 0.6 to 1.2 V, depending on the layer, so only the mean of many is a prediction. A state's shares are as the DFT code divides it among the atoms, and another division would give other shares.", "zero_of_the_shifts": "The blank only adds HfO₂ to HfO₂, which should shift nothing, yet its vacuum step lies 0.26 ± 0.05 V from that of the stack with no layer, for an unknown cause. So the zero of these shifts is unsure by about that much, and those from the blank were mostly more negative than the measured ones.", "threshold_shift_of_all_cells_V": {"mean": -1.017, "standard_error": 0.071, "cells": 128, "mean_from_the_stack_with_no_layer": -0.752}, "r2SCAN": {"vacuum_step_hafnia_less_silica_eV": 0.504, "slab_gap_eV": 3.547, "highest_filled_state_shares": {"O": 0.96, "Si": 0.0, "Hf": 0.04, "La": 0.0, "Ba": 0.0}, "lowest_empty_state_shares": {"O": 0.66, "Si": 0.22, "Hf": 0.05, "La": 0.03, "Ba": 0.04}, "threshold_shift_V": -1.531, "largest_force_left_eV_per_angstrom": 0.291, "dopants": {"Ba": {"effective_coordination_number": 5.71, "oxygen_bond_angstrom": 2.725, "share_of_its_oxygens_on_Si": 0.74, "share_of_its_oxygens_on_Hf": 0.39}, "La": {"effective_coordination_number": 5.68, "oxygen_bond_angstrom": 2.429, "share_of_its_oxygens_on_Si": 0.3, "share_of_its_oxygens_on_Hf": 0.65}}, "Si_O_Si_bridges": 42, "oxygens_on_one_Si": 12, "O_O_bonds": 0}, "structure_from_the_learned_potentials": {"cell_angstrom": [10.5, 10.5, 29.0], "elements": "O Si O Si O O O O O O Si O Si O O O O Si O Si O O O Si O O Si O O O O Si Si Si O O Si O Si O O O O O O O Si Si Si O Si O Si Si O Si O O O O Si O Si Si O O O O O O Si O O Hf O O O O O O O Hf O O Hf O O Hf Hf Hf Hf O O O O O Hf O O O O O Hf O Hf Hf Hf O Hf O Hf Hf O O O Hf O Hf Hf O O O O Hf O O O O O O Hf O O Hf O O Hf O O Hf Hf O O O La La O O La O O O Ba O Ba O O Ba O Ba La O", "tags": "100011000101101101011011100110011111000111001110001001111000010000000100112112122211122211122211212112212121122112112112212212222112221121122211111111111111111111", "positions_angstrom": [[1.384, 3.773, 9.468], [8.499, 0.38, 6.233], [6.005, 5.307, 7.825], [9.253, 5.872, 6.768], [10.013, 7.991, 12.842], [6.68, 3.764, 10.001], [2.183, 1.842, 8.014], [8.112, 10.235, 7.676], [0.698, 2.908, 6.093], [6.877, 8.681, 8.835], [9.8, 2.844, 6.94], [9.852, 3.956, 14.387], [0.96, 2.232, 9.093], [5.594, 0.103, 7.207], [2.873, 3.134, 11.395], [9.198, 10.27, 11.775], [1.512, 9.627, 7.682], [6.569, 6.847, 11.296], [10.091, 1.973, 8.277], [8.129, 7.672, 9.124], [4.181, 3.944, 9.242], [7.318, 10.379, 5.221], [6.294, 0.646, 9.706], [2.882, 4.146, 10.176], [7.437, 8.102, 12.033], [7.854, 5.862, 5.936], [1.434, 7.113, 5.919], [0.742, 1.269, 10.38], [2.89, 8.278, 9.694], [1.994, 0.681, 5.653], [9.397, 4.352, 7.307], [3.224, 6.403, 13.827], [0.049, 0.747, 11.796], [2.456, 10.491, 13.478], [3.229, 4.895, 13.306], [5.08, 7.355, 10.871], [5.011, 2.874, 6.018], [5.503, 6.865, 5.718], [4.252, 7.87, 5.726], [7.438, 6.475, 9.994], [1.715, 6.534, 14.487], [10.164, 2.035, 12.686], [9.069, 6.907, 8.032], [4.816, 9.271, 5.01], [9.282, 8.252, 10.167], [2.794, 5.762, 10.442], [6.719, 3.858, 11.678], [2.5, 8.381, 8.074], [2.096, 2.129, 6.409], [8.59, 2.023, 6.211], [3.464, 7.199, 10.861], [5.71, 4.23, 5.437], [5.738, 3.947, 8.702], [8.973, 2.851, 13.591], [5.72, 2.781, 12.305], [9.033, 8.606, 11.725], [2.266, 9.235, 14.48], [1.685, 7.072, 7.538], [0.053, 6.23, 5.8], [9.991, 10.393, 5.927], [1.025, 9.971, 6.152], [6.41, 5.444, 12.099], [6.66, 10.376, 8.388], [6.28, 5.552, 6.224], [3.852, 8.416, 7.193], [5.303, 1.534, 5.136], [3.381, 3.003, 5.984], [5.571, 2.79, 7.563], [1.128, 8.597, 5.324], [2.128, 1.352, 14.295], [5.718, 0.02, 5.584], [2.946, 6.941, 5.233], [0.969, 5.645, 20.35], [9.176, 5.112, 16.269], [6.338, 9.3, 22.17], [4.623, 2.24, 18.497], [1.138, 0.201, 20.175], [6.335, 4.053, 22.172], [1.224, 10.322, 12.382], [8.088, 3.727, 23.982], [8.088, 8.979, 23.983], [4.586, 5.168, 22.465], [3.87, 0.183, 12.729], [2.572, 0.252, 17.841], [9.747, 1.059, 19.842], [9.836, 9.302, 22.167], [1.094, 1.285, 23.93], [8.086, 10.416, 22.457], [0.637, 4.218, 18.798], [3.156, 1.191, 19.513], [6.298, 6.146, 19.471], [9.84, 1.327, 21.976], [4.588, 1.285, 23.929], [2.834, 4.055, 22.172], [10.019, 5.868, 18.166], [8.033, 0.041, 20.314], [4.588, 10.415, 22.458], [7.606, 7.804, 19.499], [1.085, 3.725, 23.99], [5.163, 3.746, 16.061], [4.606, 5.273, 20.34], [6.337, 6.578, 21.98], [2.836, 7.831, 23.562], [8.036, 5.378, 20.334], [2.836, 2.578, 23.557], [3.779, 3.851, 17.629], [9.837, 2.581, 23.558], [0.354, 9.027, 16.42], [1.033, 9.403, 18.321], [1.082, 8.978, 23.984], [1.087, 5.166, 22.465], [9.534, 6.717, 19.92], [10.068, 0.536, 17.948], [2.839, 1.332, 21.97], [9.578, 6.888, 15.481], [3.066, 6.548, 19.779], [4.582, 3.725, 23.986], [6.046, 5.818, 16.058], [0.524, 8.058, 14.663], [9.84, 4.05, 22.171], [8.08, 1.288, 23.927], [2.429, 8.077, 18.712], [1.093, 6.538, 23.934], [1.085, 10.418, 22.457], [2.479, 5.26, 18.357], [2.841, 6.581, 21.978], [2.835, 9.306, 22.175], [9.836, 6.577, 21.98], [8.088, 6.537, 23.935], [8.137, 1.807, 14.47], [6.301, 9.454, 19.75], [6.335, 1.328, 21.971], [4.588, 8.975, 23.983], [6.338, 7.829, 23.562], [2.065, 2.761, 18.807], [10.049, 8.492, 19.24], [9.837, 7.834, 23.559], [5.051, 5.611, 17.824], [7.484, 4.577, 15.404], [6.335, 2.58, 23.555], [8.089, 5.167, 22.462], [4.587, 6.535, 23.939], [7.556, 5.961, 17.539], [5.025, 7.767, 19.581], [1.02, 1.736, 16.342], [3.975, 2.851, 14.091], [4.402, 6.698, 14.869], [3.048, 7.381, 12.424], [8.311, 8.368, 17.169], [10.317, 3.612, 17.01], [2.637, 3.27, 16.133], [8.218, 3.56, 12.282], [6.533, 0.284, 12.974], [6.547, 10.014, 17.888], [3.899, 0.944, 10.279], [6.572, 7.782, 15.898], [9.821, 2.962, 19.619], [0.739, 4.851, 12.454], [4.593, 10.452, 20.293], [4.366, 9.099, 16.41], [6.64, 1.961, 16.599], [5.418, 0.942, 15.255]]}, "structure_after_r2SCAN": {"cell_angstrom": [10.5, 10.5, 29.0], "elements": "O Si O Si O O O O O O Si O Si O O O O Si O Si O O O Si O O Si O O O O Si Si Si O O Si O Si O O O O O O O Si Si Si O Si O Si Si O Si O O O O Si O Si Si O O O O O O Si O O Hf O O O O O O O Hf O O Hf O O Hf Hf Hf Hf O O O O O Hf O O O O O Hf O Hf Hf Hf O Hf O Hf Hf O O O Hf O Hf Hf O O O O Hf O O O O O O Hf O O Hf O O Hf O O Hf Hf O O O La La O O La O O O Ba O Ba O O Ba O Ba La O", "tags": "100011000101101101011011100110011111000111001110001001111000010000000100112112122211122211122211212112212121122112112112212212222112221121122211111111111111111111", "positions_angstrom": [[1.414, 3.745, 9.492], [8.499, 0.38, 6.233], [6.005, 5.307, 7.825], [9.253, 5.872, 6.768], [10.02, 8.08, 12.563], [6.739, 3.767, 9.926], [2.183, 1.842, 8.014], [8.112, 10.235, 7.676], [0.698, 2.908, 6.093], [6.779, 8.66, 8.708], [9.8, 2.844, 6.94], [9.979, 4.024, 14.112], [0.972, 2.21, 9.11], [5.594, 0.103, 7.207], [2.962, 3.345, 11.462], [9.095, 10.348, 11.673], [1.512, 9.627, 7.682], [6.476, 6.915, 11.224], [10.091, 1.973, 8.277], [8.048, 7.695, 9.042], [4.184, 4.022, 9.253], [7.318, 10.379, 5.221], [6.368, 0.649, 9.707], [2.872, 4.272, 10.198], [7.365, 8.149, 11.943], [7.854, 5.862, 5.936], [1.434, 7.113, 5.919], [0.822, 1.176, 10.365], [2.851, 8.398, 9.648], [1.994, 0.681, 5.653], [9.397, 4.352, 7.307], [3.02, 6.935, 13.699], [-0.047, 0.785, 11.731], [2.456, 10.929, 13.452], [2.925, 5.435, 13.168], [4.999, 7.45, 10.824], [5.011, 2.874, 6.018], [5.503, 6.865, 5.718], [4.252, 7.87, 5.726], [7.382, 6.515, 9.948], [1.576, 7.201, 14.429], [10.001, 2.138, 12.409], [9.069, 6.907, 8.032], [4.816, 9.271, 5.01], [9.155, 8.394, 10.021], [2.741, 5.899, 10.365], [6.708, 3.947, 11.586], [2.5, 8.381, 8.074], [2.096, 2.129, 6.409], [8.59, 2.023, 6.211], [3.384, 7.349, 10.807], [5.71, 4.23, 5.437], [5.738, 3.947, 8.702], [8.968, 3.023, 13.372], [5.753, 2.845, 12.2], [8.922, 8.702, 11.588], [2.422, 9.738, 14.533], [1.685, 7.072, 7.538], [0.053, 6.23, 5.8], [9.991, 10.393, 5.927], [1.025, 9.971, 6.152], [6.229, 5.496, 11.971], [6.66, 10.376, 8.388], [6.28, 5.552, 6.224], [3.852, 8.416, 7.193], [5.303, 1.534, 5.136], [3.381, 3.003, 5.984], [5.571, 2.79, 7.563], [1.128, 8.597, 5.324], [2.106, 1.877, 14.056], [5.718, 0.02, 5.584], [2.946, 6.941, 5.233], [0.926, 6.808, 19.954], [9.063, 6.231, 16.131], [6.228, 10.475, 21.762], [4.574, 3.235, 18.089], [1.026, 1.32, 19.77], [6.226, 5.228, 21.764], [0.997, 10.433, 12.66], [7.979, 4.902, 23.574], [7.978, 10.154, 23.575], [4.476, 6.343, 22.057], [3.75, 0.439, 12.53], [2.425, 1.341, 17.463], [9.664, 2.175, 19.446], [9.727, 10.477, 21.759], [0.985, 2.46, 23.522], [7.977, 11.591, 22.049], [0.633, 5.342, 18.45], [3.038, 2.26, 19.129], [6.178, 7.247, 19.068], [9.73, 2.502, 21.568], [4.479, 2.46, 23.521], [2.724, 5.23, 21.764], [9.938, 6.99, 17.885], [7.923, 1.193, 19.905], [4.478, 11.59, 22.05], [7.508, 8.915, 19.108], [0.975, 4.9, 23.582], [5.184, 4.669, 15.702], [4.484, 6.423, 19.931], [6.227, 7.753, 21.572], [2.727, 9.006, 23.154], [7.926, 6.522, 19.931], [2.726, 3.753, 23.149], [3.728, 4.858, 17.234], [9.728, 3.756, 23.15], [0.173, 10.077, 15.961], [0.887, 10.512, 17.84], [0.973, 10.153, 23.576], [0.977, 6.341, 22.057], [9.4, 7.898, 19.555], [9.932, 1.648, 17.533], [2.73, 2.506, 21.562], [9.486, 7.898, 15.208], [2.905, 7.64, 19.375], [4.473, 4.9, 23.578], [6.018, 6.734, 15.629], [0.524, 8.849, 14.343], [9.73, 5.225, 21.763], [7.97, 2.463, 23.519], [2.257, 9.157, 18.288], [0.983, 7.713, 23.526], [0.976, 11.593, 22.049], [2.44, 6.369, 17.898], [2.732, 7.756, 21.57], [2.726, 10.481, 21.767], [9.727, 7.752, 21.572], [7.979, 7.712, 23.528], [8.065, 2.119, 14.337], [6.227, 10.545, 19.414], [6.225, 2.503, 21.563], [4.478, 10.15, 23.575], [6.228, 9.004, 23.154], [2.104, 3.947, 18.585], [9.901, 9.65, 18.798], [9.728, 9.008, 23.151], [5.035, 6.595, 17.406], [7.573, 5.629, 14.988], [6.225, 3.755, 23.147], [7.979, 6.342, 22.054], [4.477, 7.71, 23.532], [7.472, 7.056, 17.174], [4.917, 8.883, 19.077], [0.789, 2.8, 15.849], [3.933, 3.434, 13.828], [4.334, 7.3, 14.519], [2.84, 7.806, 12.246], [8.221, 9.489, 16.739], [10.412, 4.835, 16.626], [2.622, 4.101, 15.801], [8.223, 3.867, 12.156], [6.332, 0.322, 13.224], [6.48, 11.057, 17.531], [4.026, 1.183, 10.218], [6.492, 8.784, 15.371], [9.777, 4.069, 19.187], [0.446, 5.515, 12.343], [4.504, 11.542, 19.891], [4.222, 9.874, 16.44], [6.446, 2.752, 16.392], [5.177, 1.672, 15.071]]}, "run_times": ["melt and quench of 2 cells with the learned potential PET-MAD, 64 runs (162 atoms): 1,986 to 5,332 s each on 4 vCPUs (AMD EPYC, Intel Xeon).", "r²SCAN relaxation, 128 runs (162 atoms): 138 to 1,000 s each on 16 vCPUs (AMD EPYC, Intel Xeon).", "HSE06 single point, 4 runs (162 atoms): 457 to 751 s each on 16 vCPUs (AMD EPYC)."]}